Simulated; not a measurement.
{"formula": "Sr2PtP3", "space_group": "Fmmm", "property": "orbital make-up of the electronic states", "method": {"name": "r²SCAN, with Löwdin's projections of the states", "program": "our DFT code", "known_error": "In our tests on 61 crystals, our DFT code and VASP agreed within 0.05 eV on a centre and 1 point on a share nine times in ten, but another choice of orbitals often changes a share by 10 to 60% of itself, and typically moves a centre by 0.1 eV, or by 0.3 for an early metal's d and 0.7 for a metal's p."}, "notes": ["Our DFT code projects the states on free atoms' orbitals, made orthogonal by Löwdin's method, and our own script averages over energy, so counts and shares are approximate.", "A shell's centre is the mean energy of the middle 80% of its filled states, over all its element's atoms, and its marks are the means around their 10% and 90% points. Its count includes its share of the bonds, so a formally empty shell has one too.", "Energies are from the Fermi level, and states are counted down to −12 eV, or −17 for P 3p. A shell may have gaps between its marks, so its centre is a mean and needn't be a level. Weight in a distant band can pull a mark far out, and the centre too.", "Densities of states are of both spins, and are converged to about 5%, except beside narrow peaks and in dips. Those at the Fermi level are averaged over about 0.1 eV, so beside a steep edge they take in its tail.", "The rest of the states lies in shells that aren't named, such as most elements' outer s, or in no orbital, as between the atoms. Most metals' empty p shells aren't projected on, so their neighbours' counts and shares take in part of that weight.", "The empty d shell of Sr is projected on for the shares, and not for the counts.", "The d shell of Sr is wide enough to take in part of the neighbours' states, so its weight at the Fermi level can be too high.", "These states are calculated without spin–orbit coupling, which would split Pt 5d."], "structure": {"cell": {"a": 8.785, "b": 8.943, "c": 13.67}, "sites": [["Sr", "8f", 0.25, 0.25, 0.25], ["Sr", "8g", 0.2356, 0, 0], ["Pt", "8i", 0, 0, 0.3261], ["P", "8i", 0, 0, 0.1581], ["P", "16m", 0, 0.2204, 0.42]], "relaxed_in": "r²SCAN", "starting_structure": "a calculated one from the Alexandria database"}, "values": {"filled_shells": {"Pt 5d": {"electrons_per_atom": 9.1, "centre_eV": -3.84, "lower_mark_eV": -5.9, "upper_mark_eV": -1.8}, "P 3p": {"electrons_per_atom": 4.0, "centre_eV": -3.6, "lower_mark_eV": -7.1, "upper_mark_eV": -0.8}}, "states_at_the_fermi_level_per_eV_per_atom": 0.33, "mean_states_per_eV_per_atom_in_ranges_from_the_fermi_level": {"−1.5 to 0 eV": 0.42, "−0.3 to 0 eV": 0.26, "0 to 0.3 eV": 0.36, "0 to 1.5 eV": 0.31}, "shares_at_the_fermi_level_percent": {"P 3p": 57, "Sr 4d": 21, "Pt 5d": 13, "the rest": 9}, "states_at_the_fermi_level_per_eV_per_atom_of_its_element": {"Sr 4d": 0.21, "Pt 5d": 0.25, "P 3p": 0.38}}, "ground_state": {"method": "r²SCAN", "program": "our DFT code", "energy_above_hull_meV_per_atom": 114, "magnetic_order": "none"}, "notes_on_the_results": {"notes": ["Within 1.5 eV of the Fermi level the density of states, per eV and atom and averaged over about 0.1 eV, is highest (0.73) at −0.85 eV. It stays above half of that from −1.13 to −0.53 eV. Within 1.5 eV of the Fermi level it is lowest (0.16) at +0.65 eV."]}, "run_times": {"this_property": ["Our DFT code, r²SCAN single point with density of states, 2 runs (12 atoms, 6×6×6 k-mesh, 12×12×12 k-mesh for the density of states): 45 to 50 s each on 16 vCPUs (Intel Xeon).", "Of these, the runs added for the analysis of the shells (methods run: r²SCAN) used 13 vCPU-minutes.", "Of these, the runs added for the analysis of the Fermi level (methods run: r²SCAN) used 12 vCPU-minutes.", "A calculation may also rest on runs that weren't added for it."]}}